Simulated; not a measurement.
{"capacitor": "A film of wurtzite Al₀.₆₇Sc₀.₃₃N (0001), 16 cation planes thick, at the polar bulk's lattice, between Al(111) electrodes", "model": "It's a periodic stack at 0 K, which starts as one domain with abrupt, coherent interfaces, though the search may move their outermost anions. One slab of the electrode joins the film's top to the next image's bottom, which shorts the capacitor. The cell's area is 27.6 Å², each plane has 3 of the film's cations, and the electrodes are strained onto it. The alloy is one ordered arrangement, with the same composition in every layer, and its rarer cations in zigzag chains of neighbours across the film, so its gap can differ from a random alloy's. Unless a change is named, the film starts stoichiometric, in whole bilayers. Polarisation is counted from the flat, layered form's, so it points to the metal-polar face.", "method": "Plane-wave PAW DFT in VASP 6.6.1 at 520 eV, with 6 irreducible k-points, Gaussian smearing of 0.15 eV and no spin. For each face the learned potential PET-MAD proposed structures, from a basin-hopping search of the registry and the outermost atoms' places, at one orientation of the electrode. Where it found several low ones, they were ranked by three DFT steps each, in a film of 6 cation planes whose middle was held as in the bulk. The whole stack's atoms and its third cell vector were then relaxed in r²SCAN+rVV10, with PET-MAD proposing the steps. Every other method is a single point on that structure. A barrier is the distance from the Fermi level to the film's band edge, extrapolated to its outermost cations along the straight line of the electrostatic potential at its middle's atoms, whose slope is the field. In a polar (001) fluorite that line is fitted with a tail from each face, which falls to 31% a plane, so its field is the one that the middle would have without the faces' distortions. r²SCAN+rVV10's edges are those of a crystal that repeats the film's middle, on a Γ-centred mesh and without spin–orbit coupling. Each other method's edges are those, moved by its difference from r²SCAN+rVV10 in the bulk. r²SCAN+rVV10, PBEsol, LDA and RPBE, whose gaps are too small, are each self-consistent in the whole stack, as is TASK, whose gap is wider. The values with HSE06's edges keep r²SCAN+rVV10's potential and Fermi level in the stack. The polarisation is the Berry phase of the crystal that repeats the middle, and the displacement field adds the electrons' response to the film's field, by PBEsol's optical permittivity. A layer's offset is null where it lacks a fifth or more of the bulk's anions. A contact is a pair within 1.2 times the sum of its covalent radii, and isn't a bond where anions lie between two metals.", "known_errors": "These ideal interfaces miss our marks against measured ones, which are rough, oxidised and full of defects. Our 52 barriers with HSE06's edges are a mean of 0.6 eV (28%) off, counting three that we couldn't calculate as wholly wrong, and their changes between electrodes 0.47 eV (94%), with 71% of signs right. In GaN the Fermi level always came out too near the valence band, by up to 1.2 eV. In our own tests, HSE06 in the whole stack differed from its edges alone by a mean of 0.15 eV, and by up to 0.7 (25%). An electrode twice as thick moved two stacks' barriers by up to 0.07 eV (3%), and Quantum ESPRESSO matched VASP's PBEsol barriers to a mean of 0.01 eV (under 1%). The barriers' changes on switching also miss our mark. Eight are a mean of 0.7 eV (130%) from measured ones, which is worse than guessing no change. SrRuO₃'s screening length on BaTiO₃ is 2.1 and 3.4 times two measured ones. An electrode twice as thick moved two stacks' changes by 0.05 eV (14 and 10%). Faces of nearly the same energy can have very different barriers, and the search can miss a lower one. Between HfO₂, Hf₀.₅Zr₀.₅O₂ and ZrO₂ on one electrode, beyond the usual shift between those films, 30% of the barriers differed by over 0.25 eV (14% of their mean), and the worst by 2.5 eV, which can reverse the change on switching. So such a difference may come from the face that was found, and not from the film or electrode.", "numerical_checks": "The relaxation took 8 DFT points, and left a largest force of 0.016 eV/Å. A single point with spin ended with no moment over 0.05 µB. A finer k-mesh moves PBEsol's barriers by up to 0.029 eV (1.0% of its gap), and the voltage across the film from 0.167 to 0.182 V (by 9%).", "the_film's_bulk": {"lattice": "stress-free", "atoms_in_its_cell": 12, "that_cell's_r²SCAN+rVV10_edges_A": [5.636, 5.657, 4.96], "angles_deg": [90.0, 90.0, 119.9], "gaps_eV": {"r²SCAN+rVV10": 3.28, "PBEsol": 2.8, "LDA": 2.75, "RPBE": 2.94, "TASK": 3.93, "HSE06": 4.2}, "the_polar_phase's_r²SCAN+rVV10_polarisation_across_the_film_uC_per_cm2": 106.3, "its_PBEsol_optical_permittivity": 5.7}, "the_electrodes": {"crystal": "fcc Al", "face": "Al(111)", "r²SCAN+rVV10_bulk_a_b_c_A": [3.984, 3.984, 3.984], "principal_strains_to_fit_the_film_percent": [0.5, 0.0], "atomic_planes": 5, "atoms_in_its_first_plane": {"Al": 4}}, "on_switching": {"about": "The downward state is the upward one inverted. Each polarity has its own lowest interfaces, so these include any change in their bonding or registry, which a real electrode may not follow. The effective screening length is ε₀ times the barrier's change over the displacement field's, and is negative where that bonding outweighs the imperfect screening.", "either_electrode": {"electron_barrier_with_the_polarisation_pointing_away_less_towards_it_eV": {"r²SCAN+rVV10": -0.21, "PBEsol": -0.17, "LDA": -0.15, "RPBE": -0.18, "TASK": -0.25, "the_methods_agree_in_sign": "yes", "PBEsol_on_a_finer_k-mesh": -0.18}, "r²SCAN+rVV10_effective_screening_length_A": -0.008}}, "polarised_upwards": {"outcome": "It stays polar, with 101% of the bulk's polarisation across its middle.", "between_the_outermost_cation_planes_A": 37.27, "barriers_at_the_bottom_and_top_eV": {"HSE06's edges on r²SCAN+rVV10's line-up": {"for_electrons": [1.25, 1.45], "for_holes": [2.98, 2.77]}, "r²SCAN+rVV10": {"for_electrons": [0.91, 1.11], "for_holes": [2.41, 2.2]}, "PBEsol": {"for_electrons": [0.68, 0.85], "for_holes": [2.15, 1.98]}, "LDA": {"for_electrons": [0.63, 0.78], "for_holes": [2.15, 1.99]}, "RPBE": {"for_electrons": [0.79, 0.97], "for_holes": [2.18, 2.0]}, "TASK": {"for_electrons": [1.22, 1.47], "for_holes": [2.74, 2.49]}, "PBEsol_on_a_finer_k-mesh": {"for_electrons": [0.65, 0.83], "for_holes": [2.18, 1.99]}}, "upward_field_in_the_film_MV_per_cm": {"r²SCAN+rVV10": 0.6, "PBEsol": 0.4, "LDA": 0.4, "RPBE": 0.5, "TASK": 0.7}, "r²SCAN+rVV10_in_the_middle": {"upward_polarisation_of_its_structure_at_no_field_uC_per_cm2": 106.9, "upward_displacement_field_uC_per_cm2": 107.2, "strain_across_the_film_percent": 0.1}, "r²SCAN+rVV10_cation_planes_from_the_bottom": {"height_A": [0.0, 2.49, 4.99, 7.47, 9.95, 12.44, 14.92, 17.4, 19.88, 22.36, 24.84, 27.33, 29.81, 32.29, 34.76, 37.27], "cations'_offset_above_their_layer's_anions_A": [0.49, 0.51, 0.51, 0.51, 0.51, 0.51, 0.51, 0.51, 0.51, 0.51, 0.51, 0.51, 0.51, 0.5, 0.5, 0.55], "that_offset_in_the_bulk_A": [0.5, 0.5, 0.5, 0.5, 0.5, 0.5, 0.5, 0.5, 0.5, 0.5, 0.5, 0.5, 0.5, 0.5, 0.5, 0.5], "states_at_the_Fermi_level_per_eV_and_cation": [0.029, 0.0038, 0.00052, 9.7e-05, 1.4e-05, 2.4e-06, 4.1e-07, 1.1e-07, 1.4e-07, 7.6e-07, 4.4e-06, 2.9e-05, 0.00019, 0.0012, 0.0083, 0.068], "cations'_mean_Bader_charge_e": [2.22, 2.23, 2.23, 2.23, 2.23, 2.23, 2.23, 2.23, 2.23, 2.23, 2.23, 2.23, 2.23, 2.23, 2.23, 2.06]}, "r²SCAN+rVV10_interfaces": {"bottom": {"outermost_cations_to_the_electrode's_first_plane_A": 2.58, "that_plane's_buckling_A": 0.88, "outermost_non-metals'_heights_beyond_those_cations_A": {"N": [0.33, 0.56, 0.57]}, "contacts_from_the_film_to_the_electrode": [{"pair": "N–Al", "per_nm2": 10.9, "shortest_and_mean_A": [1.92, 1.94]}, {"pair": "Sc–Al", "per_nm2": 14.5, "shortest_and_mean_A": [2.96, 3.24]}], "Bader_charge_of_the_electrode's_nearer_half_e_per_nm2": 5.67, "outermost_non-metals'_mean_Bader_charges_e": {"N": -2.29}, "search": "PET-MAD relaxed 192 structures, and DFT tried 4. In J/m² over the chosen one they had 0.00, 0.16, 0.41, 0.45 in r²SCAN+rVV10, roughly, and 0.00, 0.07, 0.30, 0.31 on PET-MAD."}, "top": {"outermost_cations_to_the_electrode's_first_plane_A": 2.7, "that_plane's_buckling_A": 0.08, "outermost_non-metals'_heights_beyond_those_cations_A": {"N": [-0.57, -0.55, -0.52]}, "contacts_from_the_film_to_the_electrode": [{"pair": "Al–Al", "per_nm2": 3.6, "shortest_and_mean_A": [2.73, 2.73]}, {"pair": "Sc–Al", "per_nm2": 10.9, "shortest_and_mean_A": [3.05, 3.13]}], "Bader_charge_of_the_electrode's_nearer_half_e_per_nm2": -2.93, "outermost_non-metals'_mean_Bader_charges_e": {"N": -2.24}, "search": "PET-MAD relaxed 192 structures, and DFT tried 2. In J/m² over the chosen one they had 0.01, 0.00 in r²SCAN+rVV10, roughly, and -0.04, 0.00 on PET-MAD."}}, "r²SCAN+rVV10_structure": {"formula": "N48Sc16Al52", "cell_A": [[5.636, 0.0, 0.0], [-2.818, 4.905, 0.0], [1.655, -0.129, 52.097]], "only_these_atoms_are_printed": "those from 0.7 Å inside the outermost cations' planes to 3.7 Å outside", "atoms_x_y_z_A": "Al 0.07 0.14 -3.17; Al -1.29 2.29 -2.44; Al 1.62 2.81 -2.44; Al 2.51 0.19 -2.29; N 1.78 3.21 -0.57; N -1.03 2.01 -0.56; N 2.15 0.15 -0.33; Sc -0.02 0.16 -0.21; Al 2.87 1.84 0.10; Al 0.05 3.38 0.11; N 0.11 3.29 36.71; N 2.93 1.92 36.72; N 5.52 0.16 36.76; Al 1.91 3.42 37.24; Al -0.90 1.80 37.27; Sc 1.92 0.15 37.32; Al -1.12 3.32 39.95; Al 0.32 0.91 39.95; Al 1.72 3.33 39.95; Al 3.15 0.85 40.03"}}, "notes_on_the_results": {"doubts": ["In this stack, the bottom electrode's plane 1, counted from the film, rearranged, with atoms 0.4 Å (rms) from its crystal's sites."]}, "run_times": ["r²SCAN+rVV10 relaxation of the film's bulk crystal in VASP (12 atoms): 1,844 s on 32 vCPUs (AMD EPYC).", "r²SCAN+rVV10, PBEsol, LDA, RPBE, TASK band edges of the film's bulk crystal in VASP (12 atoms): 82 s on 32 vCPUs (Intel Xeon).", "HSE06 band edges of the film's bulk crystal in VASP (12 atoms): 927 s on 32 vCPUs (AMD EPYC).", "r²SCAN+rVV10 Berry phases and PBEsol optical permittivity of the film's bulk crystal in VASP (12 atoms): 672 s on 32 vCPUs (AMD EPYC).", "r²SCAN+rVV10 relaxation of an electrode's bulk crystal in VASP (4 atoms): 194 s on 16 vCPUs (AMD EPYC).", "search for an interface's structure with the learned potential PET-MAD, 2 runs (44 atoms): 204 to 251 s each on 32 vCPUs (AMD EPYC, Intel Xeon).", "first relaxation of a capacitor with the learned potential PET-MAD, 6 runs (56 to 116 atoms): 14 to 34 s each on 8 vCPUs (AMD EPYC, Intel Xeon).", "r²SCAN+rVV10 relaxation of a capacitor in VASP, with steps from PET-MAD, 7 runs (56 to 116 atoms): 546 to 4,930 s each on 32 vCPUs (AMD EPYC, Intel Xeon).", "r²SCAN+rVV10 single point of a capacitor in VASP, with Bader charges by critic2 (116 atoms): 1,345 s on 32 vCPUs (AMD EPYC).", "PBEsol, LDA, RPBE single points of a capacitor in VASP (116 atoms): 668 s on 32 vCPUs (AMD EPYC).", "PBEsol single point of a capacitor in VASP (116 atoms): 889 s on 32 vCPUs (AMD EPYC).", "r²SCAN+rVV10 single point of a capacitor with spin in VASP (116 atoms): 3,512 s on 32 vCPUs (AMD EPYC).", "TASK single point of a capacitor in VASP (116 atoms): 1,277 s on 32 vCPUs (AMD EPYC).", "r²SCAN+rVV10 band edges and Berry phase of a crystal that repeats the film's middle in VASP (12 atoms): 109 s on 32 vCPUs (Intel Xeon)."]}